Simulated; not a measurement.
{"formula": "Ni4FeS4", "space_group": "I-42m", "property": "electric field gradients and quadrupole couplings", "method": {"name": "r²SCAN", "program": "our DFT code", "known_error": "In our tests on 74 crystals, none a known magnet or with a U, 83 quadrupole couplings lay typically 10% from the measured ones, but small ones can be far off, and in four salts with nearly degenerate d orbitals Fe's Mössbauer splittings were mostly 1.6 to 3 times too large."}, "notes": ["The gradients are for atoms at rest. Vzz is the tensor's principal value of largest size. A coupling is the size of eQVzz/h, for the isotope's tabulated quadrupole moment Q (Stone, IAEA, INDC(NDS)-0833, 2021). A site's number counts its element's sites in the structure's order.", "The gradients are those of the magnetic state, whose order, uneven filling of the orbitals or slight distortion can give a site a gradient or an asymmetry that the structure's symmetry forbids. Where it makes a site's atoms differ, the largest is given. An NQR line leaves out the hyperfine field of that order, which would split it.", "The remaining notes are on the crystal's structure and ground state.", "r²SCAN can give a metal moments that are too large, or that the real one lacks, and can choose the wrong order."], "caution": "Some of these results are doubtful; see the notes after them.", "values": {"sites": {"Ni1": {"Vzz_1e21_V_per_m2": -0.87, "asymmetry": 0.33, "isotope": "61Ni", "quadrupole_coupling_size_MHz": 3.4, "highest_NQR_line_MHz": 1.73}, "Ni2": {"Vzz_1e21_V_per_m2": 2.52, "asymmetry": 0.77, "isotope": "61Ni", "quadrupole_coupling_size_MHz": 9.87, "highest_NQR_line_MHz": 5.4}, "Fe": {"Vzz_1e21_V_per_m2": 0.5, "asymmetry": 0.0}, "S": {"Vzz_1e21_V_per_m2": 2.07, "asymmetry": 0.1, "Vzz_axis": "along its bonds to Fe and Ni", "isotope": "33S", "quadrupole_coupling_size_MHz": 3.47, "highest_NQR_line_MHz": 1.74}}}, "structure": {"cell": {"a": 5.131, "c": 10.215}, "sites": [["Ni", "4c", 0, 0.5, 0], ["Ni", "4e", 0, 0, 0.2513], ["Fe", "2a", 0, 0, 0], ["S", "8i", 0.2495, 0.2495, 0.3738]], "relaxed_in": "r²SCAN", "starting_structure": "a calculated one from the Open Quantum Materials Database"}, "ground_state": {"method": "r²SCAN", "program": "our DFT code", "energy_above_hull_meV_per_atom": 56, "magnetic_order": "ferrimagnetic"}, "notes_on_the_results": {"notes": ["Among the atoms of S, Vzz lies along 4 different directions.", "By Löwdin's projections, S's p orbital along the axis of Vzz holds 1.53 electrons, and the two across it 1.59 each on average. These counts move charge from anions to cations, so they compare only between sites with like neighbours, and to about 0.03 electron. In our tests an imbalance of under 0.2 electron followed the gradient poorly.", "The gradient at Ni1 and Ni2 is less sure than the known error says. In our repeats of gradients over 0.3 × 10²¹ V/m² that passed our other checks, our DFT code's and VASP's sizes differed by over a quarter at 17 of 48 sites of Ni and 12 of 44 of Ir, against 4% of all others.", "At Ni1, Ni2 and Fe, a coarser mesh of k-points may change the gradient by up to a quarter, or by 0.04 × 10²¹ V/m² where it is small."]}, "run_times": {"this_property": ["Our DFT code, r²SCAN single point with electric field gradients, 2 runs (9 atoms, spin-polarised): 63 s (1,600 k-points) and 99 s (3,200 k-points) on 16 vCPUs (AMD EPYC).", "Our DFT code, r²SCAN single point (9 atoms, 800 k-points, spin-polarised): 40 s on 16 vCPUs (AMD EPYC).", "Together these used 54 vCPU-minutes."]}}